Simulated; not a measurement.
{"formula": "SrVN2", "space_group": "P2_1/c", "property": "relaxed structure and formation energy", "method": {"name": "r²SCAN", "program": "dft", "known_error": "On compounds other than oxides and halides in our tests, it missed measured formation enthalpies by 0.06 eV per atom and volumes by 1.6% on average. Its competing phases and elements may have used any of our builds. Put on one zero, their energies agreed within 0.13 meV per atom in nine of ten, but about one magnetic run in fifty ended in another state."}, "notes": ["A learned potential took the relaxation's first steps, and DFT finished it. No distortion of lower symmetry was looked for, except any that an order of spins or orbitals brings, so the crystal may be unstable against one.", "The hull is built from a list of measured and predicted phases of these elements, in the same method. Most of those were relaxed by a learned potential and then loosely by DFT, which in a few left the potential's cell as it was.", "In our tests the cohesive energies of 22 transition metals missed by 0.4 eV per atom on average, and a compound carries its elements' errors in proportion.", "A label such as N1 counts that element's sites, in the structure's order.", "The formation energy is relative to fcc Sr (ferromagnetic in r²SCAN, unlike the real metal; the moments lower that metal by about 8 meV per Sr atom), bcc V and N₂ molecules.", "Our list of phases has no other structure of this formula, so none was compared.", "The relaxed crystal is itself among the listed phases, one from the Materials Project."], "caution": "Some of these results are doubtful; see the notes after them.", "values": {"formation_energy_eV_per_atom": -1.278, "energy_above_hull_meV_per_atom": 77, "cohesive_energy_eV_per_atom": 5.29, "band_gap_eV": 0.46, "gap_is_direct": true, "least_direct_gap_eV": 0.46, "density_g_per_cm3": 4.63, "volume_Å3_per_atom": 14.95, "magnetic_order": "none", "dimensions_of_bonding": 3, "is_polar": false, "nearest_neighbours_Å": {"V–N": 1.81, "Sr–N": 2.55}, "neighbours": {"Sr": "8 N at 2.55 to 3.20 Å and 1 V at 3.11 Å [1 more N at 3.82 Å]", "V": "4 N at 1.81 to 1.93 Å, 3 V (1 at 2.53 and 2 at 3.24 Å) and 1 Sr at 3.11 Å", "N1": "2 V at 1.81 and 1.82 Å (126° apart) and 4 Sr at 2.69 to 3.02 Å", "N2": "2 V at 1.85 and 1.93 Å (84° apart) and 4 Sr at 2.55 to 3.20 Å"}, "shortest_distances_of_other_pairs_Å": {"Sr–Sr": 3.5}, "lowest_mixture_of_other_formulas": [{"formula": "Sr2VN3", "space_group": "C2/c", "share_of_atoms": 0.75, "formation_energy_eV_per_atom": -1.355, "structure_is_from": "the Materials Project"}, {"formula": "VN", "space_group": "P-6m2", "share_of_atoms": 0.25, "formation_energy_eV_per_atom": -1.355, "structure_is_from": "the Materials Project"}], "energy_above_that_mixture_meV_per_atom": 77}, "structure": {"cell": {"a": 6.267, "b": 7.343, "c": 5.673, "beta": 113.61}, "sites": [["Sr", "4e", 0.1549, 0.0741, 0.3164], ["V", "4e", 0.38, 0.6438, 0.4295], ["N", "4e", 0.239, 0.7305, 0.1027], ["N", "4e", 0.2898, 0.0972, 0.9217]], "relaxed_in": "r²SCAN", "before_relaxation": {"source": "a calculated one from the Alexandria database", "space_group": "P2_1/c", "cell": {"a": 6.305, "b": 7.384, "c": 5.714, "beta": 113.15}, "sites": [["Sr", "4e", 0.1576, 0.0747, 0.3162], ["V", "4e", 0.3782, 0.644, 0.4278], ["N", "4e", 0.2363, 0.7284, 0.1003], ["N", "4e", 0.2915, 0.0977, 0.9264]]}}, "notes_on_the_results": {"notes": ["With a gap as narrow as this crystal's, r²SCAN can put the wrong valley lowest, as it does in Ge.", "Through its 8 N, Sr shares faces with 6 Sr and 1 V, edges with 3 V, and corners with 4 Sr and 7 V. Through its 4 N, V shares a face with 1 Sr, edges with 3 Sr and 1 V, and corners with 7 Sr and 2 V (V–N–V 126°).", "No lower state came from starting with parallel or opposed spins.", "The band gap is direct, at Γ.", "In r²SCAN, a gap as narrow as this crystal's is often half the real one, or less."]}, "run_times": {"relaxation_and_ground_state": ["The learned potential PET-OMat, first guess at the structure, which DFT may not use (16 atoms): 11 s on 4 vCPUs (AMD EPYC).", "r²SCAN single point, 4 runs (16 atoms): from 7 s (48 k-points, light settings) to 23 s (48 k-points, spin-polarised, light settings) on 4 vCPUs (AMD EPYC), summing to 66 s.", "r²SCAN single point, 2 runs (16 atoms): 6 s (192 k-points) and 8 s (180 k-points) on 16 vCPUs (AMD EPYC).", "r²SCAN relaxation (16 atoms, 90 k-points, 5 steps): 9 s on 16 vCPUs (AMD EPYC).", "r²SCAN single point with band energies, 2 runs (16 atoms, 120 k-points): 7 s (bands at 25 k-points) and 14 s (bands at 169 k-points) on 16 vCPUs (AMD EPYC).", "Together these used 17 vCPU-minutes."]}}